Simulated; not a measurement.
{"formula": "Ca2Mg2As2O", "space_group": "I4/mmm", "property": "Seebeck coefficient against doping and temperature", "of": {"carriers": "electrons"}, "method": {"name": "Boltzmann equation at a constant relaxation time, on HSE06's bands with spin–orbit coupling, as our own script fitted them to its levels and r²SCAN's", "program": "The DFT code and BoltzTraP2 26.3.1", "known_error": "In our only tests with gaps over 1 eV in r²SCAN, on three oxides and TiCoSb, whose gaps reach 2.2 eV, it fell short of all 14 measured coefficients, typically by a third."}, "notes": ["Each mass is that of one parabolic band with as many electrons and the same conductivity or Seebeck coefficient.", "The values without an axis are for grains of all orientations side by side.", "While one sign of carrier conducts, the coefficient depends on how the relaxation time changes with energy, and not on its length. The second set of values has scattering in proportion to the density of states, which in doped crystals missed measurements by more, nearly always falling short, and sometimes had the wrong sign.", "The highest power factor is sought among the dopings of 10¹⁷ to 10²¹ per cm³ that give the coefficient the carriers' own sign, and leave the Fermi level within 0.5 eV of the gap.", "Doping only moves the Fermi level in the static crystal's bands, which is crude at 10²¹ per cm³. Phonon drag and polarons are left out, and whether the crystal can be so doped or so heated isn't calculated.", "The remaining notes are on the crystal's structure and ground state.", "The gap in r²SCAN is typically 20 to 30% too narrow, by our tests."], "caution": "Some of these results are doubtful; see the notes after them.", "values": {"net_doping_per_cm3": [1e+18, 1e+19, 1e+20, 1e+21], "seebeck_coefficient_microvolt_per_K": {"300 K": [-352, -167, -48, null], "600 K": [-443, -250, -93, null], "900 K": [-498, -303, -130, null]}, "seebeck_coefficient_with_scattering_by_density_of_states_microvolt_per_K": {"300 K": [-306, -127, -24, null], "600 K": [-392, -200, -53, null], "900 K": [-443, -249, -83, null]}, "seebeck_coefficient_by_axis_microvolt_per_K": {"a": {"300 K": [-352, -167, -49, null], "600 K": [-443, -250, -94, null], "900 K": [-499, -304, -131, null]}, "c": {"300 K": [-353, -168, -44, null], "600 K": [-441, -247, -78, null], "900 K": [-486, -290, -106, null]}}, "conductivity_over_relaxation_time_1e18_per_ohm_m_s": {"300 K": [0.12, 1.1, 10, null], "600 K": [0.11, 1.1, 9.8, null], "900 K": [0.1, 1.0, 9.4, null]}, "conductivity_over_relaxation_time_by_axis_1e18_per_ohm_m_s": {"a": {"300 K": [0.16, 1.6, 14, null], "600 K": [0.15, 1.5, 14, null], "900 K": [0.15, 1.4, 13, null]}, "c": {"300 K": [0.02, 0.2, 1.8, null], "600 K": [0.019, 0.19, 1.6, null], "900 K": [0.017, 0.17, 1.5, null]}}, "undoped_seebeck_coefficient_microvolt_per_K": {"900 K": -456}, "undoped_seebeck_coefficient_with_scattering_by_density_of_states_microvolt_per_K": {"900 K": -911}, "undoped_seebeck_coefficient_by_axis_microvolt_per_K": {"a": {"900 K": -475}, "c": {"900 K": -182}}, "undoped_conductivity_over_relaxation_time_1e18_per_ohm_m_s": {"900 K": 0.00026}, "undoped_conductivity_over_relaxation_time_by_axis_1e18_per_ohm_m_s": {"a": {"900 K": 0.00037}, "c": {"900 K": 5.1e-05}}, "undoped_carriers_of_each_sign_per_cm3": {"900 K": 1900000000000000.0}, "fermi_level_above_the_conduction_band_bottom_eV": {"300 K": [-0.04, 0.04, 0.22, null], "600 K": [-0.14, -0.01, 0.2, null], "900 K": [-0.26, -0.07, 0.18, null]}, "conductivity_mass_in_electron_masses": {"300 K": [0.24, 0.25, 0.28, null], "600 K": [0.26, 0.26, 0.29, null], "900 K": [0.27, 0.28, 0.3, null]}, "seebeck_mass_in_electron_masses": {"300 K": [0.33, 0.33, 0.35, null], "600 K": [0.34, 0.34, 0.36, null], "900 K": [0.35, 0.35, 0.36, null]}, "highest_power_factor_over_relaxation_time_1e10_W_per_m_K2_s": {"300 K": 3.3, "600 K": 9.0, "900 K": 16}, "doping_at_that_power_factor_per_cm3": {"300 K": 2e+19, "600 K": 5e+19, "900 K": 9e+19}, "seebeck_coefficient_at_that_power_factor_microvolt_per_K": {"300 K": -136, "600 K": -135, "900 K": -140}, "gap_of_these_bands_eV": 1.66}, "structure": {"cell": {"a": 4.208, "c": 14.993}, "sites": [["Ca", "4e", 0, 0, 0.1655], ["Mg", "4c", 0, 0.5, 0], ["As", "4e", 0, 0, 0.3698], ["O", "2a", 0, 0, 0]], "relaxed_in": "r²SCAN", "starting_structure": "a calculated one, made by putting other elements into a structure from the Materials Project or the Crystallography Open Database and relaxing it with the learned potential PET-OMat"}, "ground_state": {"method": "r²SCAN", "program": "dft", "energy_above_hull_meV_per_atom": 12, "magnetic_order": "none"}, "notes_on_the_results": {"notes": ["The bands are r²SCAN's, corrected by a fit to HSE06's own levels at 42 k-points. Near the edges the fit misses a point that is left out of it by about 4 meV, on average.", "The bands have a gap of 1.66 eV, against a gap of 1.34 eV in r²SCAN with spin–orbit coupling.", "Within 0.3 eV of their bottom, the conduction bands have minima at the zone-boundary point k = (0, 0, 1) (one valley). Here k is in the reciprocal axes of the conventional cell. Valleys with a barrier of under 15 meV between them count as one. Where two bands cross, the interpolation can make the crossing look like a valley.", "The sums count the calculated bands' states within 1.2 eV of the band edges, with BoltzTraP2's limit on the Fermi function's argument (fd._FD_XMAX) set to 60. For the second set, our script finds the mean squared velocity at each energy in bins of 0.005 meV, on up to eight randomly shifted k-meshes.", "BoltzTraP2 interpolated the bands from 152 k-points that symmetry leaves distinct, and misses further points near the edges by about 1 meV. As a check, the sums were repeated with those further points in the interpolation, with other random shifts. That changes the given tables of Seebeck coefficients and conductivities by 2% or less, with a coefficient's size taken as at least 86 μV/K and at most 500.", "The undoped values hang on the gap, and the coefficient above all on the assumption that electrons and holes have the same relaxation time. At 900 K they hold only for a perfect crystal, since a real one's defects can outnumber so few carriers. At 300 and 600 K so few carriers cross the gap that they aren't given.", "A null Seebeck coefficient at one doping is where the Fermi level would lie over 0.5 eV beyond the gap, which wasn't calculated."]}, "run_times": {"this_property": ["r²SCAN+SOC single point with band energies, 3 runs (7 atoms, 64 k-points): from 8 s (bands at 48 k-points) to 10 s (bands at 46 k-points) on 16 vCPUs (AMD EPYC), summing to 28 s.", "r²SCAN+SOC single point with band energies, 3 runs (7 atoms, 64 k-points): from 10 s (bands at 5 k-points) to 13 s (bands at 12 k-points) on 4 vCPUs (AMD EPYC), summing to 34 s.", "Gaussian-process model of a hybrid's correction to the bands, 3 runs: 1 to 2 s each on 4 vCPUs (Intel Xeon), summing to 4 s.", "HSE06+SOC single point with band energies, 2 runs (7 atoms, 75 k-points, light settings): 47 s (bands at 12 k-points) and 50 s (bands at 18 k-points) on 16 vCPUs (AMD EPYC).", "BoltzTraP2, band interpolation and Boltzmann transport, 2 runs (7 atoms, 7 bands): 12 s (152 irreducible k-points) and 12 s (172 irreducible k-points) on 4 vCPUs (Intel Xeon).", "BoltzTraP2, band interpolation and search for valleys (7 atoms, 7 bands, 152 irreducible k-points): 3 s on 4 vCPUs (Intel Xeon).", "Together these used 38 vCPU-minutes."]}}